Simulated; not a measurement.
{"formula": "CePtGe", "space_group": "Pmmn", "property": "a calculation that gave no result", "of": {"calculation": "small strains"}, "method": {"name": "small strains, for the crystal as relaxed in r²SCAN", "program": "The DFT code for the ground state"}, "notes": ["The remaining notes are on the crystal's structure and ground state.", "r²SCAN leaves the 4f electron of trivalent Ce at the Fermi level, which can make an insulator a metal. A partly filled 4f shell has several states in r²SCAN, and a calculation can end in one that is up to 0.1 eV per atom above the lowest.", "r²SCAN can give a metal moments that are too large, or that the real one lacks, and can choose the wrong order."], "caution": "The crystal's structure or ground state is in some doubt; see the notes after the results.", "structure": {"origin_choice": 2, "cell": {"a": 4.465, "b": 14.747, "c": 7.606}, "sites": [["Ce", "2a", 0.25, 0.25, 0.2031], ["Ce", "2b", 0.25, 0.75, 0.2124], ["Ce", "4e", 0.25, 0.0034, 0.2841], ["Pt", "4e", 0.25, 0.1378, 0.5755], ["Pt", "4e", 0.25, 0.6041, 0.9183], ["Ge", "4e", 0.25, 0.1036, 0.9095], ["Ge", "4e", 0.25, 0.6555, 0.5888]], "relaxed_in": "r²SCAN", "starting_structure": "a calculated one from the Materials Project"}, "ground_state": {"method": "r²SCAN", "program": "dft", "energy_above_hull_meV_per_atom": 0, "magnetic_order": "ferrimagnetic", "kind_of_order_is_decided_in_this_method": false}, "notes_on_the_results": {"notes": ["A strained cell's electrons did not reach self-consistency.", "The remaining notes are on the crystal's structure and ground state.", "The magnetic order is undecided, since the lowest states are too close to rank with confidence.", "In its magnetic order, a distortion shifts atoms by up to 0.06 Å, which is averaged out in the structure that is given."]}, "run_times": {"this_calculation": ["r²SCAN relaxation in a fixed cell for the elastic constants, with its SCF unconverged, 11 runs (24 atoms, 180 k-points, spin-polarised): from 31 min to 2.8 h (1 step) on 16 vCPUs, summing to 11 h.", "r²SCAN relaxation in a fixed cell for the elastic constants, 2 runs (24 atoms, 180 k-points, spin-polarised, 10 steps): 2.4 to 2.6 h each on 16 vCPUs (Intel Xeon).", "Together these used 263 vCPU-hours."]}}